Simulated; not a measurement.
{"formula": "Rb3Mn2Cl7", "space_group": "I4/mmm", "property": "surface energy and band edges", "of": {"face": "(1 1 2)", "termination": "Rb, with Cl at 0.85 Å and 2 Cl at 1.12 Å beneath it as cut"}, "method": {"name": "r²SCAN+U+rVV10 (U = 1.7 eV on Mn) on a slab, with HSE06 for the band edges that are marked so", "program": "dft", "known_error": "Magnets with a gap are untested, and on ten faces of other crystals ionisation energies were on average 0.8 eV too low in r²SCAN and 0.4 eV off in HSE06, and up to 1.7 and 1.1 too low. No slab in those tests had a U."}, "notes": ["The slab was started in the crystal's magnetic order, and no other was tried at the face.", "The band edges are the crystal's own, and leave out the face's states in the gap.", "The moments are sizes, for each element's outermost atoms, however deep those lie. Each is within a sphere whose radius is about 0.4 of its atom's shortest bond, so a change in that bond at the face changes the value by that alone.", "The cut isn't flat, but goes round some atoms.", "The cut breaks 18.7 Rb–Cl (3.38 to 3.57 Å) and 4.2 Mn–Cl (2.52 Å) bonds per nm², for the two new faces together.", "With a U, the d or f electrons at a face may have several states, and no other was sought.", "The slab is bare and stoichiometric. A learned potential (PET-OMat) chose its cut and starting positions, from which r²SCAN+U+rVV10 relaxed it, with its middle held. A reconstruction may have been missed.", "The remaining notes are on the crystal's structure and ground state.", "In our tests on five chlorides and bromides, the gap in r²SCAN with a U was up to 1.5 eV too narrow.", "r²SCAN+U+rVV10 can choose the wrong magnetic order, or give one to a crystal that really has none."], "caution": "The crystal's structure or ground state is in some doubt; see the notes after the results.", "values": {"surface_energy_J_per_m2": 0.38, "ionisation_energy_eV": 6.11, "electron_affinity_eV": 1.39, "ionisation_energy_hse06_eV": 6.63, "electron_affinity_hse06_eV": 1.18, "gap_at_face_eV": 4.01, "filled_surface_states_above_valence_top_eV": 0.58, "empty_surface_states_below_conduction_bottom_eV": 0.13, "tensile_surface_stress_averaged_over_directions_N_per_m": 0.1, "outer_atoms_move_out_from_slab_middle_A": {"Rb": -0.51}, "moment_within_spheres_of_topmost_atoms_μB": {"Mn": 4.29}, "their_moment_within_spheres_in_the_crystal_μB": {"Mn": 4.44}}, "structure": {"cell": {"a": 5.03, "c": 26.048}, "sites": [["Rb", "2a", 0, 0, 0], ["Rb", "4e", 0, 0, 0.1815], ["Mn", "4e", 0, 0, 0.4015], ["Cl", "2b", 0, 0, 0.5], ["Cl", "4e", 0, 0, 0.3057], ["Cl", "8g", 0, 0.5, 0.0947]], "relaxed_in": "r²SCAN+U+rVV10 (U = 1.7 eV on Mn)", "starting_structure": "a calculated one from the Materials Project", "slab": {"atoms": 72, "thickness_A": 20.6, "surface_cell": {"a": 7.11, "b": 13.5, "gamma": 90.0}}}, "ground_state": {"method": "r²SCAN+U+rVV10", "program": "dft", "energy_above_hull_meV_per_atom": 0, "magnetic_order": "antiferromagnetic"}, "notes_on_the_results": {"notes": ["Another cut of this face gives 0.38 J/m².", "The remaining notes are on the crystal's structure and ground state.", "Learned potentials relaxed some other structures of this formula and put them higher, and DFT didn't calculate them, so one may still be lower."]}, "run_times": {"this_property": ["The learned potential PET-OMat, first guess at the structure, which DFT may not use (24 atoms): 11 s on 4 vCPUs (AMD EPYC).", "The learned potential PET-OMat, screening and relaxations of candidate slabs, 4 runs: from 3.1 min (at most 96 atoms, 1 face) to 6.8 min (at most 200 atoms, 3 faces) on 16 vCPUs, summing to 19 min.", "r²SCAN+U+rVV10 relaxation in a fixed cell, 2 runs (spin-polarised, cell with vacuum): 20 s (24 atoms, 9 k-points, 5 steps) and 1.9 min (48 atoms, 6 k-points, 7 steps) on 16 vCPUs (AMD EPYC).", "r²SCAN+U+rVV10 single point, 4 runs (24 atoms, spin-polarised): from 22 s (24 k-points) to 40 s (20 k-points) on 4 vCPUs (Intel Xeon), summing to 2.0 min.", "r²SCAN+U+rVV10 single point (48 atoms, 6 k-points, spin-polarised, cell with vacuum): 4 s on one H100 GPU.", "r²SCAN+U+rVV10 relaxation in a fixed cell, 8 runs (spin-polarised, cell with vacuum): from 76 s (48 atoms, 9 k-points, 2 steps) to 6.5 min (120 atoms, 4 k-points, 6 steps) on 16 vCPUs (Intel Xeon), summing to 26 min.", "r²SCAN+U+rVV10 single point, 12 runs (spin-polarised, cell with vacuum): from 22 s (72 atoms, 2 k-points) to 3.4 min (120 atoms, 4 k-points) on 16 vCPUs, summing to 18 min.", "r²SCAN+U+rVV10 single point (24 atoms, 4 k-points, spin-polarised, cell with vacuum): 33 s on 4 vCPUs (Intel Xeon).", "r²SCAN+U+rVV10 single point with band energies, 6 runs (spin-polarised): from 9 s (24 atoms, 15 k-points, bands at 1 k-point) to 7.2 min (120 atoms, 4 k-points, bands at 14 k-points, cell with vacuum) on 16 vCPUs, summing to 20 min.", "HSE06 single point with band energies (24 atoms, 15 k-points, bands at 4 k-points, spin-polarised): 58 s on 32 vCPUs (Intel Xeon).", "HSE06 single point, 5 runs (spin-polarised, cell with vacuum): from 83 s (24 atoms, 4 k-points) to 8.1 min (72 atoms, 2 k-points) on 16 vCPUs, summing to 20 min.", "Together these used 29 vCPU-hours and 4 s of an H100.", "These runs were for 5 cuts of its faces together."]}}